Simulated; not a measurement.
{"formula": "Ag2HgS2", "space_group": "P2_1/c", "property": "point defect", "of": {"defect": "Hg vacancy"}, "method": {"name": "r²SCAN supercell at one k-point, searched from several starting structures in PBEsol, corrected for its size, and set against HSE06's band edges", "program": "VASP 6.6.1, with our DFT code for the band edges and the permittivity, and pydefect 0.10.1 for the correction"}, "notes": ["Charges from +2 to −2 were calculated, in a supercell of 50 atoms whose images lie 10.3 Å apart. There, at one mean-value k-point, away from Γ, VASP relaxed eleven defect structures with PBEsol, and then, with r²SCAN, the best at each charge that the defect held. A relaxation stops, often at its first step in the second functional, once it is predicted to gain under 4 meV more in the first or 8 meV in the second, and that gain is counted. One that runs out of steps may have up to 50 meV left. The size correction (after Kumagai and Oba) uses a static permittivity of 14.6 to 18.1 by axis.", "Only the nearest neighbours are listed, so longer bonds may be left out.", "The remaining notes are on the crystal's structure and ground state.", "A real form can lie above another if it is made at high pressure or temperature. DFT can also misrank two forms, as r²SCAN puts rutile above anatase, and hcp Co above bcc.", "r²SCAN puts Cu's and Ag's filled d levels too high, so such a compound's gap is typically 0.6 to 1.1 eV too narrow, and can close."], "caution": "Some of these results are doubtful; see the notes after them.", "structure": {"cell": {"a": 4.128, "b": 7.926, "c": 6.727, "beta": 109.4}, "sites": [["Ag", "4e", 0.381, 0.1489, 0.5959], ["Hg", "2a", 0, 0, 0], ["S", "4e", 0.1904, 0.6265, 0.2354]], "relaxed_in": "r²SCAN", "starting_structure": "a measured one from the Crystallography Open Database"}, "values": {"stable_charges": null, "transition_levels": null, "formation_energy_with_fermi_level_at_valence_band_top_eV": null, "formation_energy_with_fermi_level_in_mid_gap_eV": null}, "ground_state": {"method": "r²SCAN", "program": "our DFT code", "energy_above_hull_meV_per_atom": 12, "magnetic_order": "none"}, "notes_on_the_results": {"notes": ["The band edges are HSE06's, by our DFT code, 1.5 eV apart. Aligned by the mean electrostatic potential, HSE06's valence-band top lies 0.49 eV below r²SCAN's, and its conduction-band bottom 0.10 eV above r²SCAN's, whose gap is 0.86 eV with the supercell's settings. These values leave out spin–orbit coupling, which hardly changes the ground state's gap. Unless it is said below, a deep level stays put while those edges move, so its depth changes by that edge's shift.", "The defect's levels aren't settled, since at a charge of +2 and 0 the whole cell rearranged. Started from the same rearrangement, the perfect supercell gains nothing that matters in PBEsol, so the rearrangement is the defect's own, and reaches too far for this cell.", "The study goes on without counting those runs of the defect, so none of the numbers below is settled. As the Fermi level rises through the gap, the defect's charge goes from +2 to +1, then −2. (+2/+1) lies 0.55 eV above the valence-band top and 0.91 eV below the conduction-band bottom. (+1/−2) lies 0.72 eV above the valence-band top and 0.74 eV below the conduction-band bottom. It takes more than one electron at once (negative U), and there the charge 0 lies 0.26 eV higher and −1 lies 0.49 eV higher by a hydrogen-like estimate. But one of the defect's orbitals is on the border between those that move with their band edge and those that don't, which leaves its level (+2/+1) unsettled.", "At a charge of −2, its 2 nearest S (at first 2.39 Å away) move by under 0.05 Å on average. At a charge of +1, with one unpaired electron and 34% of the atoms' spin on one S, one S atom nearby moves 2.7 Å, into the empty site, and then has 1 S at 2.04 Å. At a charge of +2, one S atom nearby moves 2.8 Å, into the empty site, and then has 1 S at 2.01 Å.", "Formation energy, not settled: 1.85 eV with the Fermi level in mid-gap (0.61 eV at the valence-band top and 0.39 eV at the conduction-band bottom), under the conditions of growth that favour the defect most, with a chemical potential, counted from the element at 0 K, of −0.44 eV for Hg, in equilibrium with solid Ag₂S from the Materials Project, solid HgS from the Materials Project and solid AgS₂ (structure by analogy). Under the conditions that favour it least, it costs 0.34 eV more. These energies put the crystal 7 meV per atom above its competing phases of other formulas, which is within the functional's error, so it is taken as level with them, which narrows the chemical potentials' range or fixes them.", "At a charge of +2 the defect can capture an electron from the conduction-band bottom, which frees 0.91 eV. Its luminescence isn't settled, since its level (+2/+1) turns on whether one of its orbitals moves with a band edge, which is in doubt, so these numbers are only for information. The atoms then move, by 4.4 amu^½ Å in mass-weighted distance, and give 0.13 eV to phonons, so the emission peaks at 0.78 eV. Of that relaxation, 0.07 eV is the correction for the cell's size, mostly for the ions' polarisation beyond it. The motion and its forces are only those within the cell. They relax too little within the cell for the phonons' energy to be told from noise, but by a classical estimate the band is 0.19 eV wide at half its height at 300 K. As it came, that energy is 25 meV, for a Huang–Rhys factor of 5.2, which is only for information. The two states' parabolas cross 1.2 eV up, which is the classical barrier to capture without light. Any error in HSE06's gap passes into these energies.", "At a charge of +2 and 0 at least one starting structure didn't settle, or rearranged the whole cell, and is left out. At a charge of 0 or above, the vacancy's holes can bond the anions around it in many ways. So further starting structures brought those anions together, or moved one towards the empty site. The most promising new structures, if any, were also relaxed in r²SCAN, and count where it finds them clearly lower. A still lower one isn't ruled out.", "These further numbers aren't settled. States at a charge of +2 and 0 aren't counted, since the whole cell rearranged. If they are counted, then by r²SCAN's own states, at +2, +1, 0 and −2, (+2/−2) lies 0.70 eV below the conduction-band bottom, and the uncounted state at a charge of 0 misses being stable by 0.40 eV. The formation energy in mid-gap is then 1.75 eV, under the conditions of growth that favour the defect most.", "The remaining notes are on the crystal's structure and ground state.", "The crystal lies 12 meV per atom above another structure of this formula, one from Alexandria in space group C2/m."], "on_the_method": {"known_error": "This sort of defect wasn't checked systematically, but donors' levels deeper than 0.1 eV were 0.4 eV from measured ones on average, and anion vacancies' 0.6 eV; formation energies were 0.5 eV off for Schottky and Frenkel pairs, nearly all in halides, and a like calculation of neutral oxygen vacancies was 0.8 eV off."}}, "run_times": {"this_property": ["Our DFT code, r²SCAN single point (10 atoms, 48 k-points): 12 s on 4 vCPUs (Intel Xeon).", "Our DFT code, HSE06 single point with band energies (10 atoms, 84 k-points, bands at 2 k-points): 2.4 min on 16 vCPUs (Intel Xeon).", "Our DFT code, r²SCAN single point with band energies (10 atoms, 108 k-points, bands at 4 k-points): 19 s on 4 vCPUs (Intel Xeon).", "Our DFT code, r²SCAN DFPT Γ-point phonons, permittivity and Born charges with their ground state (10 atoms, 108 k-points, 504-point k-mesh for the density and further k-points of its own for the field's response): 2.4 min on 16 vCPUs (AMD EPYC).", "pydefect, finite-size charge corrections, 13 runs: 2 to 3 s each on 4 vCPUs (AMD EPYC), summing to 30 s.", "Its runs, timed or not, include those on the perfect crystal, and any on an element, but not those behind its hull of competing phases."]}}